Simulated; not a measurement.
{"material": "HfO2 with Te on 3.12% of the cation sites, stress-free", "series": ["HfO2 with 1 X on cation sites, in a cell of 32 formula units, stress-free: the element X changes", "Fluorite oxides with 1 Te on cation sites, in a cell of 32 formula units, stress-free: the host changes", "HfO2 with n Te on cation sites, in a cell of 32 formula units, stress-free: the number n changes"], "method": "Plane-wave PAW DFT in our DFT code, with static nuclei, in a neutral periodic cell of 32 formula units, Hf31TeO64. Structures were searched with the learned potential PET-MAD, which also proposed the steps, and relaxed on r²SCAN+rVV10's forces at the k-point (¼, ¼, ¼). Values in r²SCAN, PBEsol and LDA are each relaxed again in that functional, on its own lattice, and HSE06's are single points on the r²SCAN+rVV10 structures. Energies, gaps and charges are taken on four k-points that include Γ, after a search for lower electronic states, which also tries spin in the main method, and in the others if the gap is narrow. A gap is between the last filled and the first empty level there, a defect's included. The smooth cutoff is centred at 570 eV, or 510 eV in HSE06. The cell's edges are free and its angles held. The polar phase's long axis is a, its polar and spacer layers alternate along b, and its polar axis is c. Space groups are those of the pure oxides. The starting state was tested for a plateau by relaxing its atoms further, towards 0.001 eV/Å, and then its cell if they moved, and any fall of over 0.5 meV per formula unit was kept. The reversed states and any minimum on a route weren't tested so. The cations are in one fixed quasi-random arrangement. Coordinations are Hoppe's effective ones, with their weighted bond lengths. The dopants' and vacancies' sites aren't searched again in the reversed state, so it can differ in energy. Uniform reversal is a climbing elastic band on which the rows of anions along c are held in step, as is the ions' net shift along a and b. The atoms are otherwise free. A barrier is its top over the starting state. That top wasn't tested for a second unstable direction, so a lower way may lie beside it. The polarisation is half the charge that a reversal moves along c, by Berry phases. Those phases, and the images' and the reversed state's energies, are at (¼, ¼, ¼). The steepest slope is the field along c at which the band's own path would run downhill throughout. Nothing is relaxed in a field, so it only estimates the intrinsic coercive field. Real films switch by nuclei and moving walls, at lower fields. The free path holds no atoms, and its barrier depends on the cell's size. It was searched with PET-MAD, on which its way between the saddles rests. The other methods have only the saddle that is highest in the main one.", "known_errors": ["The checks against measurements give mean differences, for r²SCAN+rVV10 unless another method is named. Our marks were set beforehand. A value's is in brackets, and changes between compositions or stresses have to be within 50% of their size, with 80% going the right way.", "The polarisation by the tetragonal route, against spontaneous ones inferred from Y-doped HfO2 films: 12% off on 3 values (mark 20%). This met our marks.", "That polarisation, against √3 times the remanent one of (111) HfO2 films with Ce, Y or Zr: 2.1 times as large on 5 values (mark 20%); the changes are 46% off; 2 of 2 go the right way. This missed our marks. A remanent value counts only the part of a film that is polar and switches.", "The steepest slope of a uniform reversal's energy against its polarisation, on the route where it's least, against the coercive fields along c of (111) HfO2 films with Ce, Y or Zr: 7.7 times as large on 5 values (mark 50%). This missed our marks. Films switch by nuclei and moving walls.", "Barriers have no measured values. Other dopants weren't checked, nor the effects of vacancies or strain.", "VASP's r²SCAN+rVV10 differs by 4% on 22 barriers (of 74 meV per formula unit on average).", "In undoped crystals, on 24 barriers (of 106 meV per formula unit on average), the differences from the RPA are 5% for r²SCAN+rVV10, 7% for r²SCAN, 5% for PBEsol, 9% for LDA and 12% for HSE06.", "The free path is searched twice, the second time harder, and the lower sound one is kept. ", "Our DFT code warns that the Berry phases' mesh is coarse, but 2×2×4 k-points changed 15 polarisations by 0.3% at most.", "Another quasi-random arrangement of the dopants changed 48 uniform barriers by 11% on average, and 37 meV per formula unit at most."], "starting_state": {"r²SCAN+rVV10": {"a_b_c_A": [5.243, 5.026, 5.049], "volume_per_cation_site_A3": 33.27, "by_element": {"Te": {"coordination": 4.8, "bond_A": 2.077, "bader_charge_e": 2.49}, "Hf": {"coordination": 6.8, "bond_A": 2.133, "bader_charge_e": 2.73}, "O": {"coordination": 3.4, "bond_A": 2.13, "bader_charge_e": -1.36}}, "mean_anion_shifts_from_fluorite_A": {"tetragonal_along_a": 0.353, "polar_along_c": 0.282, "antipolar_along_c": 0.292}}, "gap_eV": {"r²SCAN+rVV10": 3.99, "HSE06": 4.89}}, "uniform_reversal": {"by the tetragonal structure": {"motion": "The threefold oxygens go back through their fluorite sites, and the same layers end polar.", "barrier_meV_per_formula_unit": {"r²SCAN+rVV10": 92.9, "r²SCAN": 93.9, "PBEsol": 84.5, "LDA": 82.5, "HSE06": 87.1}, "polarisation_uC_per_cm2": {"r²SCAN+rVV10": 51.8, "r²SCAN": 49.9, "PBEsol": 52.3, "LDA": 54.8}, "steepest_slope_as_a_field_there_and_back_MV_per_cm": {"r²SCAN+rVV10": [23.1, 23.1], "r²SCAN": [22.4, 22.5], "PBEsol": [21.5, 21.5], "LDA": [21.6, 21.4]}, "reversed_state's_energy_meV_per_formula_unit": {"r²SCAN+rVV10": 0.1, "r²SCAN": 0.1, "PBEsol": 0.1, "LDA": 0.1}, "r²SCAN+rVV10": {"band": "It began as a straight one by the undistorted tetragonal structure, since a band by way of the relaxed tetragonal minimum was higher.", "anions'_mean_travel_against_the_cations_A": 0.564, "effective_charge_of_an_anion_over_that_travel_e": -1.91, "images": {"charge_switched_uC_per_cm2": [0.0, 6.5, 12.3, 19.0, 26.7, 35.0, 51.8, 66.3, 77.1, 84.8, 91.3, 97.1, 103.7], "energy_meV_per_formula_unit": [0.0, 10.1, 35.2, 65.3, 86.6, 92.9, 92.9, 92.9, 86.5, 65.0, 35.2, 10.2, 0.1], "largest_force_left_eV_per_A": 0.07}}, "top": {"r²SCAN+rVV10": {"a_b_c_A": [5.201, 5.062, 5.062], "volume_per_cation_site_A3": 33.32, "by_element": {"Te": {"coordination": 4.9, "bond_A": 2.09, "bader_charge_e": 2.5}, "Hf": {"coordination": 6.4, "bond_A": 2.13, "bader_charge_e": 2.74}, "O": {"coordination": 3.2, "bond_A": 2.129, "bader_charge_e": -1.36}}, "mean_anion_shifts_from_fluorite_A": {"tetragonal_along_a": 0.283, "polar_along_c": 0.078, "antipolar_along_c": 0.053}}, "gap_eV": {"r²SCAN+rVV10": 4.13, "HSE06": 5.01}}}, "with the layers changing roles": {"motion": "The spacer layers turn polar as the polar ones turn into spacers. Halfway is the Pbcn structure, or the tetragonal one where the antipolar shift vanishes.", "barrier_meV_per_formula_unit": {"r²SCAN+rVV10": 89.5, "r²SCAN": 61.2, "PBEsol": 86.6, "HSE06": 48.0}, "HSE06_along_the_band": {"about": "The r²SCAN+rVV10 top is image 8, where the start is 0. HSE06 was run on each inner image whose r²SCAN+rVV10 energy over the start is positive and exceeds 80% of HSE06's at that top, and its highest counts as its top. Its own path wasn't relaxed.", "energy_by_image_meV_per_formula_unit": {"2": 33.4, "3": 48.0, "4": 44.0, "5": 22.5, "6": 4.4, "7": 22.5, "8": 43.9, "9": 48.0, "10": 33.5}}, "polarisation_uC_per_cm2": {"r²SCAN+rVV10": 51.8, "r²SCAN": 49.9, "PBEsol": 52.3, "LDA": 54.8}, "steepest_slope_as_a_field_there_and_back_MV_per_cm": {"r²SCAN+rVV10": [16.9, 16.6], "r²SCAN": [19.5, 19.3], "PBEsol": [16.0, 16.0], "LDA": [21.1, 21.1]}, "reversed_state's_energy_meV_per_formula_unit": {"r²SCAN+rVV10": 0.0, "r²SCAN": 0.0, "PBEsol": 0.0, "LDA": 0.0}, "antipolar_shift_near_halfway_A": {"r²SCAN+rVV10": 0.4, "r²SCAN": 0.41, "PBEsol": 0.4, "LDA": 0.39}, "r²SCAN+rVV10": {"anions'_mean_travel_against_the_cations_A": 0.564, "effective_charge_of_an_anion_over_that_travel_e": -1.91, "images": {"charge_switched_uC_per_cm2": [0.0, 9.7, 20.5, 30.5, 39.6, 48.5, 51.9, 55.1, 63.9, 73.2, 83.1, 94.2, 103.7], "energy_meV_per_formula_unit": [0.0, 16.7, 53.8, 80.8, 89.6, 82.0, 72.5, 82.0, 89.6, 80.8, 54.0, 16.6, 0.0], "largest_force_left_eV_per_A": 0.08}}, "top": {"r²SCAN+rVV10": {"a_b_c_A": [5.537, 4.993, 5.131], "volume_per_cation_site_A3": 35.46, "by_element": {"Te": {"coordination": 4.9, "bond_A": 2.087, "bader_charge_e": 2.48}, "Hf": {"coordination": 5.9, "bond_A": 2.087, "bader_charge_e": 2.74}, "O": {"coordination": 2.9, "bond_A": 2.088, "bader_charge_e": -1.36}}, "mean_anion_shifts_from_fluorite_A": {"tetragonal_along_a": 0.494, "polar_along_c": -0.083, "antipolar_along_c": 0.332}}, "gap_eV": {"r²SCAN+rVV10": 4.19, "HSE06": 5.07}}}, "across the cation planes": {"motion": "The threefold oxygens go on through a plane of cations, by the Pbcm structure. That moves charge the opposite way to the other two routes.", "barrier_meV_per_formula_unit": {"r²SCAN+rVV10": 172.8, "r²SCAN": 184.7, "PBEsol": 173.3, "LDA": 170.7, "HSE06": 202.1}, "polarisation_uC_per_cm2": {"r²SCAN+rVV10": 69.8, "r²SCAN": 71.0, "PBEsol": 69.4, "LDA": 69.0}, "steepest_slope_as_a_field_there_and_back_MV_per_cm": {"r²SCAN+rVV10": [18.2, 18.3], "r²SCAN": [19.2, 19.4], "PBEsol": [18.7, 18.0], "LDA": [19.1, 18.3]}, "reversed_state's_energy_meV_per_formula_unit": {"r²SCAN+rVV10": 0.0, "r²SCAN": 0.0, "PBEsol": 0.0, "LDA": 0.0}, "r²SCAN+rVV10": {"anions'_mean_travel_against_the_cations_A": 0.698, "effective_charge_of_an_anion_over_that_travel_e": -2.07, "images": {"charge_switched_uC_per_cm2": [0.0, 7.7, 18.9, 33.7, 50.7, 69.0, 87.6, 105.6, 120.8, 131.8, 139.5], "energy_meV_per_formula_unit": [0.0, 11.1, 47.5, 103.0, 153.1, 172.7, 153.5, 102.7, 45.8, 10.9, 0.0], "largest_force_left_eV_per_A": 0.03}}, "top": {"r²SCAN+rVV10": {"a_b_c_A": [5.272, 4.978, 4.961], "volume_per_cation_site_A3": 32.55, "by_element": {"Te": {"coordination": 5.1, "bond_A": 2.099, "bader_charge_e": 2.48}, "Hf": {"coordination": 6.2, "bond_A": 2.113, "bader_charge_e": 2.72}, "O": {"coordination": 3.1, "bond_A": 2.101, "bader_charge_e": -1.36}}, "mean_anion_shifts_from_fluorite_A": {"tetragonal_along_a": 0.37, "polar_along_c": 0.623, "antipolar_along_c": 0.632}}, "gap_eV": {"r²SCAN+rVV10": 3.91, "HSE06": 4.76}}}}, "easiest_uniform_route": {"r²SCAN+rVV10": "with the layers changing roles", "r²SCAN": "with the layers changing roles", "PBEsol": "by the tetragonal structure", "LDA": "by the tetragonal structure", "HSE06": "with the layers changing roles"}, "lowest_free_path_found": {"search": "PET-MAD relaxed 14 paths, towards 3 reversed states. The one that was kept, by its r²SCAN+rVV10 top, began as the route across the cation planes, taken by single rows of oxygen. It has 5 high summits in PET-MAD, of which r²SCAN+rVV10 refined 1.", "barrier_meV_per_formula_unit": {"r²SCAN+rVV10": 64.9, "PBEsol": 62.5, "LDA": 62.6}, "PET-MAD": {"deepest_well_on_the_way_under_both_polar_states_meV_per_formula_unit": 10}, "r²SCAN+rVV10": {"barrier_eV_per_cell": 2.08, "barrier_over_the_lowest_uniform_one": 0.73, "rows_of_oxygen_at_the_top": {"under a fifth of the way": 0, "on their way": 3, "over four fifths of the way": 5}}, "top": {"r²SCAN+rVV10": {"a_b_c_A": [5.239, 5.0, 5.046], "volume_per_cation_site_A3": 33.05, "by_element": {"Te": {"coordination": 5.0, "bond_A": 2.096, "bader_charge_e": 2.48}, "Hf": {"coordination": 6.7, "bond_A": 2.131, "bader_charge_e": 2.73}, "O": {"bond_A": 2.127, "bader_charge_e": -1.36}}, "mean_anion_shifts_from_fluorite_A": {"tetragonal_along_a": 0.318, "polar_along_c": 0.814, "antipolar_along_c": 0.803}}, "gap_eV": {"r²SCAN+rVV10": 3.97, "HSE06": 4.88}}}, "changes": {"from": "HfO2, stress-free", "the barrier to uniform reversal by the tetragonal structure, in meV per formula unit": {"r²SCAN+rVV10": 7.3, "r²SCAN": 9.3, "PBEsol": 4.7, "LDA": 3.6, "HSE06": 6.9, "methods_agree_on_the_sign": "yes"}, "the barrier to uniform reversal with the layers changing roles, in meV per formula unit": {"r²SCAN": -4.3, "HSE06": -4.0, "methods_agree_on_the_sign": "yes"}, "the barrier to uniform reversal across the cation planes, in meV per formula unit": {"r²SCAN+rVV10": 5.1, "PBEsol": 2.8, "LDA": 4.5, "HSE06": 2.0, "methods_agree_on_the_sign": "too close to tell"}, "the barrier on the lowest free path found, in meV per formula unit": {"r²SCAN+rVV10": 4.0, "PBEsol": 2.5, "LDA": 2.9, "methods_agree_on_the_sign": "yes"}, "the polarisation that reverses by the tetragonal structure, in μC/cm²": {"r²SCAN+rVV10": -2.1, "r²SCAN": -2.3, "PBEsol": -2.1, "LDA": -2.1, "methods_agree_on_the_sign": "yes"}, "the polarisation that reverses across the cation planes, in μC/cm²": {"r²SCAN+rVV10": 1.6, "r²SCAN": 1.7, "PBEsol": 1.7, "LDA": 1.6, "methods_agree_on_the_sign": "yes"}}, "r²SCAN+rVV10_structure_at_the_top_with_the_layers_changing_roles": {"cell_A": [[11.074, 0.0, 0.0], [0.0, 9.985, 0.0], [0.0, 0.0, 10.262]], "fractional_positions": {"Te": "0.0250 0.0029 0.0212", "Hf": "0.0297 0.0014 0.5198; 0.9751 0.2552 0.2735; 0.9674 0.2575 0.7721; 0.0251 0.4978 0.0220; 0.0271 0.4993 0.5233; 0.9821 0.7519 0.2701; 0.9679 0.7563 0.7755; 0.2317 0.9950 0.2737; 0.2234 0.9946 0.7709; 0.2762 0.2552 0.0218; 0.2789 0.2537 0.5243; 0.2254 0.4957 0.2724; 0.2224 0.5014 0.7758; 0.2693 0.7603 0.0358; 0.2806 0.7478 0.5201; 0.5192 0.9928 0.0284; 0.5301 0.9991 0.5236; 0.4754 0.2548 0.2731; 0.4731 0.2513 0.7748; 0.5227 0.4994 0.0229; 0.5284 0.4980 0.5259; 0.4810 0.7519 0.2729; 0.4687 0.7547 0.7788; 0.7248 0.0001 0.2719; 0.7214 0.9929 0.7794; 0.7708 0.2557 0.0217; 0.7763 0.2499 0.5231; 0.7248 0.4968 0.2733; 0.7238 0.5009 0.7758; 0.7714 0.7587 0.0303; 0.7802 0.7483 0.5193", "O": "0.1796 0.1025 0.1050; 0.0744 0.1025 0.3469; 0.1756 0.1120 0.6115; 0.0644 0.1067 0.8652; 0.0876 0.3763 0.1725; 0.1635 0.3748 0.4227; 0.0813 0.3815 0.6747; 0.1596 0.3757 0.9212; 0.1808 0.5962 0.1041; 0.0791 0.6089 0.3614; 0.1772 0.6089 0.6096; 0.0682 0.6082 0.8585; 0.1263 0.8416 0.1791; 0.1751 0.8873 0.4314; 0.0767 0.8855 0.6754; 0.1551 0.8744 0.9175; 0.4276 0.1486 0.1081; 0.3271 0.1435 0.3606; 0.4271 0.1424 0.6101; 0.3172 0.1455 0.8576; 0.3391 0.3751 0.1717; 0.4140 0.3768 0.4223; 0.3331 0.3736 0.6745; 0.4105 0.3746 0.9221; 0.4262 0.6489 0.1083; 0.3264 0.6451 0.3523; 0.4270 0.6422 0.6115; 0.3167 0.6477 0.8649; 0.3584 0.8891 0.1692; 0.4214 0.8689 0.4255; 0.3295 0.8685 0.6741; 0.4021 0.8797 0.9219; 0.6771 0.1050 0.1060; 0.5756 0.1080 0.3557; 0.6780 0.1060 0.6105; 0.5675 0.1043 0.8623; 0.5877 0.3773 0.1703; 0.6638 0.3752 0.4216; 0.5839 0.3777 0.6741; 0.6587 0.3796 0.9215; 0.6754 0.6077 0.1104; 0.5784 0.6092 0.3623; 0.6779 0.6073 0.6095; 0.5686 0.6061 0.8581; 0.5984 0.8705 0.1693; 0.6701 0.8801 0.4239; 0.5776 0.8817 0.6765; 0.6515 0.8705 0.9222; 0.9282 0.1578 0.0997; 0.8276 0.1410 0.3590; 0.9273 0.1440 0.6087; 0.8158 0.1497 0.8565; 0.8370 0.3752 0.1724; 0.9150 0.3727 0.4240; 0.8314 0.3719 0.6726; 0.9069 0.3803 0.9193; 0.9293 0.6491 0.1051; 0.8303 0.6381 0.3568; 0.9264 0.6409 0.6139; 0.8178 0.6488 0.8647; 0.8429 0.8738 0.1820; 0.9254 0.8637 0.4299; 0.8261 0.8664 0.6745; 0.8947 0.8883 0.9153"}}, "run_times": ["tighter r²SCAN+rVV10 relaxations of the phases in our DFT code, 5 runs (96 atoms): 71 to 243 s each on 8 vCPUs (AMD EPYC, Intel Xeon).", "one route's r²SCAN+rVV10 relaxations and elastic bands in our DFT code, with starts and steps from PET-MAD, 4 runs (96 atoms): 1,065 to 1,672 s each on 8 vCPUs (AMD EPYC).", "a search for paths with PET-MAD, and its r²SCAN+rVV10 saddles in our DFT code, 2 runs (96 atoms): 1,584 to 2,110 s each on 16 vCPUs (AMD EPYC).", "r²SCAN+rVV10 single points in our DFT code, with a search for lower electronic states and Bader charges (96 atoms): 1,138 s on 16 vCPUs (AMD EPYC).", "the phases, bands and saddle relaxed again in r²SCAN, in our DFT code, with steps from PET-MAD (96 atoms): 2,912 s on 8 vCPUs (AMD EPYC).", "tighter r²SCAN relaxations of the phases in our DFT code (96 atoms): 870 s on 8 vCPUs (Intel Xeon).", "r²SCAN single points in our DFT code, with a search for lower electronic states (96 atoms): 652 s on 16 vCPUs (AMD EPYC).", "the phases, bands and saddle relaxed again in PBEsol, in our DFT code, with steps from PET-MAD (96 atoms): 2,271 s on 8 vCPUs (AMD EPYC).", "tighter PBEsol relaxations of the phases in our DFT code (96 atoms): 174 s on 8 vCPUs (AMD EPYC).", "PBEsol single points in our DFT code, with a search for lower electronic states (96 atoms): 166 s on 16 vCPUs (AMD EPYC).", "the phases, bands and saddle relaxed again in LDA, in our DFT code, with steps from PET-MAD (96 atoms): 1,971 s on 8 vCPUs (AMD EPYC).", "tighter LDA relaxations of the phases in our DFT code (96 atoms): 180 s on 8 vCPUs (AMD EPYC).", "LDA single points in our DFT code, with a search for lower electronic states (96 atoms): 354 s on 16 vCPUs (Intel Xeon).", "HSE06 single points in our DFT code, with a search for lower electronic states (96 atoms): 74 s on one H200.", "r²SCAN+rVV10 single points in our DFT code, with a search for lower electronic states and Berry phases (96 atoms): 1,592 s on 16 vCPUs (AMD EPYC).", "r²SCAN single points in our DFT code, with a search for lower electronic states and Berry phases (96 atoms): 1,471 s on 16 vCPUs (AMD EPYC).", "PBEsol single points in our DFT code, with a search for lower electronic states and Berry phases (96 atoms): 409 s on 16 vCPUs (AMD EPYC).", "LDA single points in our DFT code, with a search for lower electronic states and Berry phases (96 atoms): 414 s on 16 vCPUs (AMD EPYC).", "HSE06 single points in our DFT code, with a search for lower electronic states (96 atoms): 108 s on one H100."]}